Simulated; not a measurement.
{"formula": "La2PdPtZn4", "space_group": "Amm2", "property": "electric field gradients and quadrupole couplings", "method": {"name": "r²SCAN", "program": "our DFT code", "known_error": "These runs use's own PAW data, which differ from the ground state's."}, "notes": ["The gradients are for atoms at rest. Vzz is the tensor's principal value of largest size. A coupling is the size of eQVzz/h, for the isotope's tabulated quadrupole moment Q (Stone, IAEA, INDC(NDS)-0833, 2021). A site's number counts its element's sites in the structure's order.", "Spin–orbit coupling is left out, which can move the gradients at and beside Pt. In our tests it moved some heavy elements' by next to nothing, and Bi's in Bi₂Se₃ by over half.", "We haven't compared a gradient at Pt with measurement, so the known error doesn't cover it."], "structure": {"cell": {"a": 7.308, "b": 4.361, "c": 9.996}, "sites": [["La", "2a", 0, 0, 0], ["La", "2b", 0.5, 0, 0.1442], ["Pd", "2a", 0, 0, 0.2824], ["Pt", "2b", 0.5, 0, 0.8596], ["Zn", "4c", 0.1897, 0, 0.7148], ["Zn", "4c", 0.3086, 0, 0.4279]], "relaxed_in": "r²SCAN", "starting_structure": "a calculated one from the Open Quantum Materials Database"}, "values": {"sites": {"La1": {"Vzz_1e21_V_per_m2": 7.34, "asymmetry": 0.37, "isotope": "139La", "quadrupole_coupling_size_MHz": 36.6, "highest_NQR_line_MHz": 7.73}, "La2": {"Vzz_1e21_V_per_m2": 8.78, "asymmetry": 0.17, "isotope": "139La", "quadrupole_coupling_size_MHz": 43.7, "highest_NQR_line_MHz": 9.35}, "Pd": {"Vzz_1e21_V_per_m2": 16.3, "asymmetry": 0.14, "isotope": "105Pd", "quadrupole_coupling_size_MHz": 260, "highest_NQR_line_MHz": 77.7}, "Pt": {"Vzz_1e21_V_per_m2": 39.8, "asymmetry": 0.12, "Vzz_axis": "along c (towards a neighbouring La)"}, "Zn1": {"Vzz_1e21_V_per_m2": -2.0, "asymmetry": 0.34, "isotope": "67Zn", "quadrupole_coupling_size_MHz": 5.89, "highest_NQR_line_MHz": 1.73}, "Zn2": {"Vzz_1e21_V_per_m2": 1.97, "asymmetry": 0.53, "isotope": "67Zn", "quadrupole_coupling_size_MHz": 5.81, "highest_NQR_line_MHz": 1.66}}}, "ground_state": {"method": "r²SCAN", "program": "our DFT code", "energy_above_hull_meV_per_atom": 12, "magnetic_order": "none"}, "notes_on_the_results": {"notes": ["By Löwdin's projections in our DFT code, Pt's d orbitals hold 9.18 electrons, and dxy + dx²−y² − (dxz + dyz)/2 − dz² is +0.07, with z along the axis of Vzz. These counts move charge from anions to cations, so they compare only between sites with like neighbours, and to about 0.03 electron. A positive imbalance makes Vzz more positive, but uneven p orbitals, which aren't counted, often outweigh it.", "The gradient at Pd and Pt is what is left of large parts that cancel. In our repeats of gradients over 0.3 × 10²¹ V/m² that passed our other checks, our DFT code's and VASP's sizes differed by over a quarter at 3 of 36 sites of Pd.", "At La1, La2, Pd, Zn1 and Zn2, a coarser mesh of k-points may change the gradient by up to a quarter, or by 0.04 × 10²¹ V/m² where it is small."]}, "run_times": {"this_property": ["Our DFT code, r²SCAN single point with electric field gradients (8 atoms, 2,700 k-points): 4.5 min on 4 vCPUs (Intel Xeon).", "Our DFT code, r²SCAN single point with electric field gradients on a coarser k-mesh as a check (8 atoms, 1,344 k-points): 48 s on 4 vCPUs (Intel Xeon).", "Our DFT code, r²SCAN single point (8 atoms, 600 k-points): 72 s on 4 vCPUs (AMD EPYC).", "Together these used 26 vCPU-minutes."]}}